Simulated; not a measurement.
{"formula": "Sr2Ca6Au", "space_group": "Fm-3m", "property": "orbital make-up of the electronic states", "method": {"name": "r²SCAN, with Löwdin's projections of the states", "program": "our DFT code", "known_error": "In our tests on 61 crystals, our DFT code and VASP agreed within 0.05 eV on a centre and 1 point on a share nine times in ten, but another choice of orbitals often changes a share by 10 to 60% of itself, and typically moves a centre by 0.1 eV, or by 0.3 for an early metal's d and 0.7 for a metal's p."}, "notes": ["Our DFT code projects the states on free atoms' orbitals, made orthogonal by Löwdin's method, and our own script averages over energy, so counts and shares are approximate.", "A shell's centre is the mean energy of the middle 80% of its filled states, over all its element's atoms, and its marks are the means around their 10% and 90% points. Its count includes its share of the bonds, so a formally empty shell has one too.", "Energies are from the Fermi level, and states are counted down to −12 eV. A shell may have gaps between its marks, so its centre is a mean and needn't be a level. Weight in a distant band can pull a mark far out, and the centre too.", "Densities of states are of both spins, and are converged to about 5%, except beside narrow peaks and in dips. Those at the Fermi level are averaged over about 0.1 eV, so beside a steep edge they take in its tail.", "The rest of the states lies in shells that aren't named, such as most elements' outer s, or in no orbital, as between the atoms. Most metals' empty p shells aren't projected on, so their neighbours' counts and shares take in part of that weight.", "The empty d shells of Sr and Ca are projected on for the shares, and not for the counts.", "The d shells of Sr and Ca are wide enough to take in part of the neighbours' states, so their weight at the Fermi level can be too high.", "These states are calculated without spin–orbit coupling, which would split Au 5d.", "The remaining notes are on the crystal's structure and ground state.", "r²SCAN can give a metal moments that are too large, or that the real one lacks, and can choose the wrong order."], "values": {"filled_shells": {"Au 5d": {"electrons_per_atom": 9.8, "centre_eV": -5.1, "lower_mark_eV": -5.2, "upper_mark_eV": -5.0}}, "states_at_the_fermi_level_per_eV_per_atom": 0.86, "mean_states_per_eV_per_atom_in_ranges_from_the_fermi_level": {"−1.5 to 0 eV": 0.7, "−0.3 to 0 eV": 0.67, "0 to 0.3 eV": 1.11, "0 to 1.5 eV": 1.41}, "shares_at_the_fermi_level_percent": {"Ca 3d": 43, "Sr 4d": 24, "the rest": 33}, "states_at_the_fermi_level_per_eV_per_atom_of_its_element": {"Sr 4d": 0.92, "Ca 3d": 0.55, "Au 5d": 0.015}}, "structure": {"cell": {"a": 11.554}, "sites": [["Sr", "8c", 0.25, 0.25, 0.25], ["Ca", "24e", 0.2527, 0, 0], ["Au", "4a", 0, 0, 0]], "relaxed_in": "r²SCAN", "starting_structure": "a calculated one from the Alexandria database"}, "ground_state": {"method": "r²SCAN", "program": "our DFT code", "energy_above_hull_meV_per_atom": 23, "magnetic_order": "ferromagnetic"}, "notes_on_the_results": {"notes": ["Within 1.5 eV of the Fermi level the density of states, per eV and atom and averaged over about 0.1 eV, is highest (2.09) at +1.25 eV. Within 1.5 eV of the Fermi level it is lowest (0.45) at −1.05 eV."]}, "run_times": {"this_property": ["Our DFT code, r²SCAN single point with density of states, 8 runs (9 atoms, 10×10×10 k-mesh for the density of states, spin-polarised): from 33 s (6×6×6 k-mesh) to 80 s (8×8×8 k-mesh) on 16 vCPUs (AMD EPYC), summing to 6.4 min.", "Of these, the runs added for the analysis of the shells (methods run: r²SCAN) used 50 vCPU-minutes.", "Of these, the runs added for the analysis of the Fermi level (methods run: r²SCAN) used 53 vCPU-minutes.", "A calculation may also rest on runs that weren't added for it."]}}